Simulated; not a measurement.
{"subject": "Diffusion of one Mo adatom on two layers of pseudomorphic Re on Ru(0001)", "series": ["Adatoms on two layers of pseudomorphic Re on Ru(0001), in which the adatom changes", "Mo adatoms on Ru(0001), with a pseudomorphic cap beneath them, in which the cap changes"], "substrate": "The cell has Re₃₂Ru₄₈ and one adatom, in 10.79 × 10.79 Å at 60°, and is 24.0 Å high. It was cut from the hcp crystal (a = 2.697 Å in r²SCAN+rVV10, and r²SCAN+rVV10's c/a of 1.577), with close-packed rows along x, and its lowest 32 atoms are held. The added element's arrangement is a chosen model, begun on the sites that continue the metal's own stacking, and wasn't compared with others, such as mixed, clustered or misfitted ones. The clean slab was relaxed in each semilocal method, also from one random shake, which found nothing lower by over 0.02 eV. No other reconstruction was tried, whatever the real face does.", "method": {"r²SCAN+rVV10": "Plane-wave PAW in the DFT code, with a cutoff of 450 eV (the middle of a smooth one), 3 × 3 k-points centred on Γ, Gaussian smearing of 0.15 eV extrapolated to zero, and a dipole correction. Sites and saddles were run without spin, unless a test of each found a lower magnetic state. Each site and saddle is converged to 0.03 eV/Å on DFT's own forces, and each saddle's DFT curvature along its path is negative or nearly zero, unless a doubt says otherwise. Forces had an SCF tolerance of 1e-6 eV an atom, which is looser than the default. Each energy had the default, and the program's search for lower electronic states.", "PBEsol": "Converged in the same way at its own lattice constant (-0.2%), with a cutoff of 420 eV. Its points began at r²SCAN+rVV10's, and it had no search of its own for other sites or paths.", "RPBE": "Converged in the same way at its own lattice constant (+1.4%), with a cutoff of 420 eV. Its points began at r²SCAN+rVV10's, and it had no search of its own for other sites or paths.", "search": "The learned potential PET-MAD-S v1.6.0, corrected to this case's 13 r²SCAN+rVV10 points, proposed the structures. From 6 unlike places it found 2 sites and traced 2 paths between sites, and 1 exchange with one surface atom, of which DFT followed the lowest if it came within about 0.6 eV of the hops. Every energy here is DFT's, but which sites a saddle joins, and the stability of each point in other directions, rest on that corrected potential. An exchange that DFT didn't follow can still end far below the adatom's lowest site.", "left_out": "The energies have no zero-point or thermal part, and no spin–orbit coupling. The cell is neutral, and the surface has no defects but those named."}, "known_errors": ["No measurement on a strained, capped, alloyed or partly covered metal was compared. Against 87 measured barriers on flat faces, mostly of metals, r²SCAN+rVV10's median error is 26% (0.08 eV), more often too high than too low, which misses our mark of 20%. Between cases that share an adatom or a substrate and differ by over 0.1 eV, it has the right order in 169 of 186 pairs, with a mean error of 47% of the mean difference. The measurements have errors too, and those of different laboratories sometimes differ severalfold. On the 67 that all three have, the median errors are 25% in r²SCAN+rVV10, 26% in PBEsol and 19% in RPBE.", "Against 26 measured adsorption energies of metal atoms, nearly all on metals, r²SCAN+rVV10's median error is 26% (0.53 eV; always guessing the measured median gives 15%), and it binds too strongly in 21. That misses our mark of 10%.", "A harder search from other starts, begun on another potential, was made for 24 random cases of this sort. It changed none of 31 barriers by over 0.03 eV, and 2 more had a value in only one of the searches. Rearranged structures are only met by chance, and it met one over 0.1 eV below the usual search's lowest in 1 of those cases. In one its lowest site was 1.6 eV (20%) higher.", "In 15 random cases on flat metals, two more layers with a finer k-mesh and more vacuum changed barriers by a mean of 0.01 eV (2% of their mean size) and at most 0.03 eV, and adsorption energies by a mean of 0.04 eV (1% or less of their mean size) and at most 0.14 eV. In 1 case the larger cell gave no barrier. In one more the two cells' lowest sites were unlike structures, 2.8 eV apart.", "In 11 random cases on flat metals, a wider cell changed barriers by a mean of 0.01 eV (3% of their mean size) and at most 0.07 eV, and adsorption energies by a mean of 0.04 eV (1% of their mean size) and at most 0.11 eV. In one more the two cells' lowest sites were unlike structures, 1.1 eV apart."], "meanings": "An adsorption energy is from the clean slab and the free atom, and is negative where the atom binds. A barrier for hopping is the highest saddle on the lowest route that was found from the adatom's lowest site to a copy of it, less that site's energy. A structure counts as rearranged, and not as a site, if an atom of the slab has left its place, or if the adatom lies over 2 Å below where it would touch the slab from above (by covalent radii).", "energies_eV": {"barrier for hopping, in the easiest direction": {"r²SCAN+rVV10": 0.355, "PBEsol": 0.373, "RPBE": 0.344}, "adsorption energy": {"r²SCAN+rVV10": -4.589, "PBEsol": -5.657, "RPBE": -4.423}}, "agreement_between_methods": ["The barrier for hopping spans 0.029 eV among these 3 methods, or 8% of their mean size.", "The adsorption energy spans 1.234 eV among these 3 methods, or 25% of their mean size.", "They agree on the sign of each energy that more than one of them gives."], "rates_per_second": {"about": "At 25, 100, 250 and 400 °C, for crossing one copy of that saddle from the site that its barrier counts from, by transition-state theory with no tunnelling or recrossing. Every method takes r²SCAN+rVV10's prefactors, which treat the adatom alone, on a held slab, as a quantum harmonic oscillator. The prefactors haven't been checked against measurements, and an error of 0.1 eV in a barrier changes a rate 49-fold at 25 °C and 5.6-fold at 400 °C.", "hopping, in the easiest direction": {"prefactor": "2.5e12, 2.5e12, 2.5e12, 2.5e12 (from vibrations of 3.3, 3.4 and 8.1 THz at the site, and 4.6 and 7.9 THz across the saddle)", "r²SCAN+rVV10": "2.5e6, 4.0e7, 9.5e8, 5.5e9", "PBEsol": "1.2e6, 2.3e7, 6.3e8, 4.0e9", "RPBE": "3.8e6, 5.6e7, 1.2e9, 6.6e9", "fastest_over_slowest": "3.1, 2.5, 1.9, 1.6"}}, "routes_in_r²SCAN+rVV10": {"barrier for hopping, in the easiest direction": "Routes of this height span the whole plane. On the corrected potential one of them has 2 moves, of 1.6 and 1.6 Å, and advances by (1.4, 2.3) Å."}, "sites_and_saddles_in_r²SCAN+rVV10": {"lowest site": {"place": "an hcp hollow (above an atom of the second layer)", "nearest_neighbours_A": "2 Re at 2.42, 1 Re at 2.43", "height_over_the_clean_slab's_outermost_atom_A": 1.91, "most_displaced_atom_of_the_slab": "Re, by 0.12 Å", "adatom's_Bader_charge_e": 0.28, "adatom's_Hirshfeld_moment_muB": 0.0, "change_in_the_work_function_eV": -0.82, "atoms_around_the_adatom_A": "Mo 0.00 0.00 0.00; Re 1.40 0.80 -1.81; Re -1.41 0.80 -1.80; Re 0.00 -1.63 -1.80; Re 0.00 3.08 -1.92; Re 2.68 -1.56 -1.92; Re -2.69 -1.56 -1.92; Re 0.00 -0.01 -3.96"}, "saddle of the hop": {"energy_over_the_lowest_site_eV": 0.355, "place": "0.2 Å from a bridge", "nearest_neighbours_A": "2 Re at 2.35, 1 Re at 2.74", "height_over_the_clean_slab's_outermost_atom_A": 1.88, "most_displaced_atom_of_the_slab": "Re, by 0.14 Å", "adatom's_Bader_charge_e": 0.25, "adatom's_Hirshfeld_moment_muB": 0.0, "change_in_the_work_function_eV": -0.84, "adatom's_rough_share_of_the_motion_along_the_path": 0.92, "atoms_around_the_adatom_A": "Mo 0.00 0.00 0.00; Re 0.91 -1.17 -1.82; Re -0.56 1.37 -1.82; Re -1.83 -1.06 -1.75; Re 2.17 1.25 -1.81; Re -0.53 -3.42 -1.90; Re -3.23 1.25 -1.90; Re 0.83 0.48 -3.95; Re 3.54 -1.09 -1.90; Re 0.83 3.61 -1.90"}, "other site 1": {"energy_over_the_lowest_site_eV": 0.308, "place": "an fcc hollow (above no atom of the second layer)", "nearest_neighbours_A": "3 Re at 2.43", "height_over_the_clean_slab's_outermost_atom_A": 1.92, "most_displaced_atom_of_the_slab": "Re, by 0.12 Å", "adatom's_Bader_charge_e": 0.26, "adatom's_Hirshfeld_moment_muB": 0.0, "change_in_the_work_function_eV": -0.87, "atoms_around_the_adatom_A": "Mo 0.00 0.00 0.00; Re 0.00 1.62 -1.82; Re -1.40 -0.81 -1.82; Re 1.40 -0.81 -1.82; Re -2.70 1.56 -1.91; Re 2.70 1.56 -1.91; Re 0.00 -3.12 -1.91"}}, "clean_surface": {"work_function_eV": {"r²SCAN+rVV10": 5.31, "PBEsol": 5.26, "RPBE": 4.96}, "top_layer's_d_band_centre_from_the_Fermi_level_eV": {"r²SCAN+rVV10": {"Re": -0.59}}}, "free_atom": {"moment_muB": {"r²SCAN+rVV10": 6.0, "PBEsol": 6.0, "RPBE": 6.0}}, "run_times": ["r²SCAN+rVV10 relaxation of a bulk metal in the DFT code (2 atoms): 12 s on 8 vCPUs (AMD EPYC).", "r²SCAN+rVV10 relaxation of a clean slab (80 atoms): 556 s on 16 vCPUs (AMD EPYC).", "search for sites and paths on the learned potential PET-MAD-S v1.6.0 (81 atoms): 173 s on 8 vCPUs (Intel Xeon).", "r²SCAN+rVV10 single points that steer the search in the DFT code, 3 runs (81 atoms): 60 to 672 s each on 16 vCPUs (AMD EPYC, AMD EPYC 9755).", "search for sites and paths on the learned potential PET-MAD-S v1.6.0, corrected to the DFT points so far, 2 runs (81 atoms): 141 to 186 s each on 8 vCPUs (AMD EPYC, Intel Xeon).", "r²SCAN+rVV10 points that settle a minimum, and its search for lower states, in the DFT code, 2 runs (81 atoms): 601 to 1,518 s each on 16 vCPUs (AMD EPYC, Intel Xeon).", "r²SCAN+rVV10 points that settle a saddle, and its search for lower states, in the DFT code (81 atoms): 691 s on 16 vCPUs (AMD EPYC).", "r²SCAN+rVV10 single point of a clean slab, with the search for lower states, in the DFT code (80 atoms): 997 s on 16 vCPUs (AMD EPYC).", "r²SCAN+rVV10 states of a free atom in the DFT code (1 atoms): 25 s on 8 vCPUs (AMD EPYC).", "r²SCAN+rVV10 single points for the adatom's vibrations in the DFT code, 2 runs (81 atoms): 362 to 526 s each on 16 vCPUs (AMD EPYC 9755, Intel Xeon).", "PBEsol relaxation of a bulk metal in the DFT code (2 atoms): 8 s on 8 vCPUs (AMD EPYC).", "PBEsol relaxation of a clean slab, 2 runs (80 atoms): 25 to 279 s each on 16 vCPUs (AMD EPYC).", "PBEsol single point of a clean slab, with the search for lower states, in the DFT code (80 atoms): 459 s on 16 vCPUs (AMD EPYC).", "PBEsol states of a free atom in the DFT code (1 atoms): 10 s on 8 vCPUs (AMD EPYC).", "PBEsol points that settle a minimum, and its search for lower states, in the DFT code (81 atoms): 589 s on 16 vCPUs (Intel Xeon 6975P-C).", "PBEsol points that settle a saddle, and its search for lower states, in the DFT code (81 atoms): 780 s on 16 vCPUs (Intel Xeon).", "RPBE relaxation of a bulk metal in the DFT code (2 atoms): 8 s on 8 vCPUs (AMD EPYC).", "RPBE relaxation of a clean slab, 2 runs (80 atoms): 24 to 270 s each on 16 vCPUs (AMD EPYC).", "RPBE single point of a clean slab, with the search for lower states, in the DFT code (80 atoms): 439 s on 16 vCPUs (AMD EPYC).", "RPBE states of a free atom in the DFT code (1 atoms): 9 s on 8 vCPUs (AMD EPYC).", "RPBE points that settle a minimum, and its search for lower states, in the DFT code (81 atoms): 341 s on 16 vCPUs (AMD EPYC).", "RPBE points that settle a saddle, and its search for lower states, in the DFT code (81 atoms): 556 s on 16 vCPUs (Intel Xeon 6975P-C)."]}